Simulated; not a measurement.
{"what": "Decomposition of Cu(Me-amd) in the gas", "formula": "CuC4H9N2", "abbreviations": {"Me-amd": "N,N'-dimethylacetamidinate, C4H9N2"}, "about": "The first step by which one uncharged molecule falls into two, in the gas, which competes with atomic layer deposition. Routes of several steps, chains of radicals, reactions between molecules and those on surfaces weren't searched, and any of them can be far faster. The molecule is a precursor, a co-reactant or a possible by-product of a cycle that deposits a conductor, and may never have been made. Formulas show which atoms are joined, and no multiple bonds.", "method": {"program": "The DFT code, in Gaussian basis sets, with all electrons and scalar relativity (X2C), but for the values that are marked as in plane waves.", "search": "The learned potential OrbMol-v2 searched each species' shapes, conformers and spins. It also ranked the breaking of every bond outside a ring, and the usual eliminations, in which an atom or group moves through a ring of up to six to another that then leaves. It sought the saddles of up to six with low products. DFT followed the loss of each ligand from a metal, and what the potential found likeliest of the rest. Retro-ene steps, those that break two bonds of a ring, and most within one alkyl group weren't searched.", "structures": "The lowest few forms of each low spin, and the saddles, were relaxed in PBE0-D3(BJ), which also gave the harmonic vibrations. That used x2c-TZVPPall on C and H, and the energies' basis on other atoms.", "energies": "Single points on those structures, each with a search for lower electronic states, in x2c-TZVPPall (quadruple zeta from K on) with added diffuse functions, and with no counterpoise correction. Open shells are unrestricted, and so is a singlet where that lowers it. Each species has the spin that is lowest in ωB97M-V, which is the main method, and a saddle has the molecule's. ωB97M(2) is a double hybrid, which can fail badly for a partly filled d shell.", "CCSD(T)": "On restricted Hartree–Fock orbitals, in x2c-TZVPPall, plus MP2's change on going to x2c-QZVPPall with added diffuse functions. Hf to Hg instead have cc-pwCVTZ-PP and cc-pwCVQZ-PP, with core potentials. The valence is correlated, with any shells just under it. It isn't extrapolated to a complete basis.", "plane_waves": "Four functionals that are used on metals' surfaces are shown for comparison, and enter no rate. They are PAW single points on the same structures and spins, with 10 Å or more between periodic images, and cutoffs centred on 510 or 570 eV. RPBE has no dispersion, and optB88-vdW is close kin to rev-vdW-DF2, so their agreement shows little.", "thermal_terms": "An ideal gas of rigid rotors with unscaled harmonic vibrations, in one conformer. The entropy of modes under about 100 cm⁻¹ is damped by Grimme's formula. All the methods share these terms, and the spin–orbit shift.", "charges_and_bond_orders": "Intrinsic charges come from the DFT code's own form of intrinsic atomic orbitals, and bond orders are Wiberg–Mayer indices in similar orbitals.", "rates": "A channel with a saddle has transition-state theory's rate, with no tunnelling. One without is a rough ceiling, as no path was calculated: the equilibrium constant, times the rate at which its products would rejoin at every collision of hard spheres 5 Å across. That ceiling and kT/h cap every channel. A barrier to rejoining, a change of spin or the need to line up can make the real rate lower by powers of ten. Each is then slowed to 100 Pa of N2 by Lindemann and Hinshelwood's formula, with strong collisions and harmonic states. They're forward rates alone, and an error of 10 kJ/mol changes one 8-fold at 300 °C. The shared entropies' error can be tenfold too, and isn't in the spread."}, "check_against_measurements": "A check on 9 measured activation energies (of β-hydride elimination from alkyls of B, Al and Ga, and of the decay of SiH4, Si2H6 and GeH4) missed its marks, as only 5 gave a saddle in PBE0. With ωB97M-V added for such saddles, 9 of the same cases give one, and ωB97M-V is off by a mean of 10 kJ/mol (6.3%), and most on Si2H6, whose saddle lies under its products. Its changes between like molecules are 83% off, and too few are clear for a verdict. On 30 measured transition metals' bond enthalpies (nearly all to F, Cl or methyl, and none of them to Zr or Hf), ωB97M-V is off by a mean of 18 kJ/mol (4.8%), and passes the marks that were set beforehand. On 19 measured enthalpies of splitting dimers (halides of Li, Na, K, Al, Ga, In, Sn and Fe, and Al2Me6), ωB97M-V is off by a mean of 5 kJ/mol (3.1%), and passes the marks that were set beforehand. Its cases on iron's chlorides hadn't all given a value. Those had too few cases like this molecule's fastest channel to check it. Against 5 measured rates of silanes' and aluminium alkyls' eliminations at high pressure, the rates were off by a mean factor of 18.1 in ωB97M-V, 19.8 in PBE0-D3(BJ) and 86.0 in r²SCAN-D4. As free-energy barriers, in ωB97M-V, 8 differences between them of over 0.2 eV (0.68 on average) were 29% off, and 100% had the right sign. So ωB97M-V missed our pass mark (tenfold, with differences under 50% off and 85% right in sign). No transition metal's rate was checked, nor the slowing at low pressure.", "searched": {"starts_of_the_molecule": 34, "channels_ranked_by_the_learned_potential": 7, "saddles_sought": 2, "saddles_that_it_found": 2}, "doubts": ["These are the rates of the route through single Cu(Me-amd) alone, and neither the vapour's rate nor a ceiling on it: at 300 °C it's mostly oligomers, which may decompose far faster by themselves.", "Some of these results are doubtful; see the notes after them."], "channels": [{"reaction": "Cu(Me-amd) → CuH + CH3NC(CH3)NCH2", "how": "H moves from C to Cu through a ring of 4 atoms, and the bond between that Cu and N breaks", "products_less_the_molecule": {"enthalpy_at_298_K_kJ_per_mol": {"ωB97M-V": 157.6, "PBE0-D3(BJ)": 168.4, "r²SCAN-D4": 162.5, "ωB97M(2)": 169.2, "CCSD(T)": 170.3}, "agreement": "They agree on its sign, and span 13 kJ/mol, or 8% of ωB97M-V's.", "the_same_in_plane_waves": {"rev-vdW-DF2": 137.8, "r²SCAN+rVV10": 164.5, "optB88-vdW": 135.1, "RPBE": 108.0}, "PBE0-D3(BJ)_entropy_at_298_K_and_1_bar_J_per_mol_K": 153}, "saddle": {"notes": "It's the lowest of 16 tries with the learned potential, refined in PBE0-D3(BJ). Only the potential's own saddle, which lies close by, was followed downhill to both sides. In ωB97M-V's enthalpy it lies below the separate products.", "over_the_molecule": {"enthalpy_at_298_K_kJ_per_mol": {"ωB97M-V": 67.9, "PBE0-D3(BJ)": 52.2, "r²SCAN-D4": 18.3, "ωB97M(2)": 50.4, "CCSD(T)": 50.6}, "agreement": "They agree on its sign, and span 50 kJ/mol, or 73% of ωB97M-V's.", "the_same_in_plane_waves": {"rev-vdW-DF2": 22.2, "r²SCAN+rVV10": 16.1, "optB88-vdW": 25.9, "RPBE": 29.6}, "PBE0-D3(BJ)_entropy_at_298_K_and_1_bar_J_per_mol_K": -16}, "in_PBE0-D3(BJ)": {"imaginary_wavenumber_cm⁻¹": 746, "breaking": [{"bond": "C–H", "length_Å": 1.668, "PBE0_order": 0.43}, {"bond": "Cu–N", "length_Å": 2.6, "PBE0_order": 0.11}], "forming": [{"bond": "Cu–H", "length_Å": 1.515, "PBE0_order": 0.34}], "atoms_Å": "Cu 0.000 0.000 0.000; C -2.099 -2.239 0.355; H -1.971 -2.046 1.419; H -1.761 -3.264 0.164; H -3.172 -2.200 0.137; N -1.348 -1.265 -0.399; C -1.435 -1.240 -1.724; C -2.290 -2.219 -2.464; H -3.342 -2.086 -2.199; H -2.024 -3.248 -2.211; H -2.170 -2.067 -3.533; N -0.732 -0.394 -2.464; C -0.194 0.731 -1.916; H 0.535 1.226 -2.548; H -0.887 1.453 -1.458; H 1.032 0.783 -0.786"}}, "ceiling_on_the_forward_rate_at_300_°C": {"log10_per_s_in_100_Pa_of_N2": {"ωB97M-V": 3.1, "PBE0-D3(BJ)": 2.3, "r²SCAN-D4": 2.8, "ωB97M(2)": 2.3, "CCSD(T)": 2.2}, "in_ωB97M-V": {"at_high_pressure": {"log10_per_s": 3.5, "Arrhenius_energy_kJ_per_mol": 157, "log10_of_the_prefactor_per_s": 17.8}, "log10_of_the_share_of_10_Pa_of_this_reactant_that_this_step_alone_would_split_at_equilibrium": -1.2}}}, {"reaction": "Cu(Me-amd) → Cu + Me-amd", "how": "a ligand leaves the metal", "products_less_the_molecule": {"enthalpy_at_298_K_kJ_per_mol": {"ωB97M-V": 258.9, "PBE0-D3(BJ)": 236.8, "r²SCAN-D4": 248.1, "ωB97M(2)": 272.9, "CCSD(T)": 280.8}, "agreement": "They agree on its sign, and span 44 kJ/mol, or 17% of ωB97M-V's.", "the_same_in_plane_waves": {"rev-vdW-DF2": 243.7, "r²SCAN+rVV10": 250.8, "optB88-vdW": 239.3, "RPBE": 206.0}, "PBE0-D3(BJ)_entropy_at_298_K_and_1_bar_J_per_mol_K": 131}, "ceiling_on_the_forward_rate_at_300_°C": {"log10_per_s_in_100_Pa_of_N2": {"ωB97M-V": -6.9, "PBE0-D3(BJ)": -4.9, "r²SCAN-D4": -5.9, "ωB97M(2)": -8.2, "CCSD(T)": -8.9}, "in_ωB97M-V": {"at_high_pressure": {"log10_per_s": -6.9, "Arrhenius_energy_kJ_per_mol": 259, "log10_of_the_prefactor_per_s": 16.7}, "log10_of_the_share_of_10_Pa_of_this_reactant_that_this_step_alone_would_split_at_equilibrium": -6.3}}}], "oligomers": {"Cu2(Me-amd)2 → 2 Cu(Me-amd)": {"enthalpy_at_298_K_kJ_per_mol": {"ωB97M-V": 397.0, "PBE0-D3(BJ)": 413.1, "r²SCAN-D4": 461.8, "ωB97M(2)": 447.8, "CCSD(T)": 440.0}, "agreement": "They agree on its sign, and span 65 kJ/mol, or 16% of ωB97M-V's.", "the_same_in_plane_waves": {"rev-vdW-DF2": 424.2, "r²SCAN+rVV10": 467.4, "optB88-vdW": 426.6, "RPBE": 363.5}, "PBE0-D3(BJ)_entropy_at_298_K_and_1_bar_J_per_mol_K": 221}, "log10_of_the_share_of_formula_units_that_are_single_in_10_Pa": {"100 °C": {"ωB97M-V": -20.3, "PBE0-D3(BJ)": -21.4, "r²SCAN-D4": -24.8, "ωB97M(2)": -23.9, "CCSD(T)": -23.3}, "200 °C": {"ωB97M-V": -14.4, "PBE0-D3(BJ)": -15.3, "r²SCAN-D4": -18.0, "ωB97M(2)": -17.2, "CCSD(T)": -16.8}, "300 °C": {"ωB97M-V": -10.6, "PBE0-D3(BJ)": -11.3, "r²SCAN-D4": -13.5, "ωB97M(2)": -12.9, "CCSD(T)": -12.5}, "400 °C": {"ωB97M-V": -7.9, "PBE0-D3(BJ)": -8.5, "r²SCAN-D4": -10.4, "ωB97M(2)": -9.9, "CCSD(T)": -9.6}}}, "these_channels_together": {"conditions": "10 Pa of the vapour in 100 Pa of N2. In ωB97M-V at 300 °C the fastest is Cu(Me-amd) → CuH + CH3NC(CH3)NCH2, which has only a ceiling. The vapour is then mostly oligomers, whose own channels weren't calculated, so this is only the route through the few single molecules, and not the vapour's rate.", "fastest_of_them_at_300_°C": "the same in every method", "log10_of_the_ceiling_on_the_forward_rate_by_way_of_single_molecules_per_s": {"100 °C": {"ωB97M-V": -24.5, "PBE0-D3(BJ)": -27.1, "r²SCAN-D4": -29.7, "ωB97M(2)": -29.7, "CCSD(T)": -29.3}, "200 °C": {"ωB97M-V": -14.0, "PBE0-D3(BJ)": -16.1, "r²SCAN-D4": -18.1, "ωB97M(2)": -18.1, "CCSD(T)": -17.8}, "300 °C": {"ωB97M-V": -7.5, "PBE0-D3(BJ)": -9.0, "r²SCAN-D4": -10.8, "ωB97M(2)": -10.6, "CCSD(T)": -10.4}, "400 °C": {"ωB97M-V": -3.3, "PBE0-D3(BJ)": -4.3, "r²SCAN-D4": -6.0, "ωB97M(2)": -5.7, "CCSD(T)": -5.5}}, "spread_across_methods_in_powers_of_ten": {"100 °C": 5.2, "200 °C": 4.1, "300 °C": 3.3, "400 °C": 2.7}, "°C_at_which_the_ceiling_on_the_forward_rate_by_way_of_single_molecules_reaches_0.01_per_s": {"ωB97M-V": 440, "PBE0-D3(BJ)": 470, "r²SCAN-D4": 530, "ωB97M(2)": 515, "CCSD(T)": 510}, "°C_at_which_Cu(Me-amd) → CuH + CH3NC(CH3)NCH2_alone_would_split_1%_of_10_Pa_of_its_reactant_at_equilibrium": {"ωB97M-V": 240, "PBE0-D3(BJ)": 275, "r²SCAN-D4": 255, "ωB97M(2)": 275, "CCSD(T)": 280}}, "species": [{"species": "Cu(Me-amd)", "spin_in_ωB97M-V": "singlet", "spins_relaxed_in_DFT": ["singlet"], "in_PBE0-D3(BJ)": {"ligands": [{"ligand": "Me-amd", "count": 1, "distances_Å": {"Cu–N": [1.998, 2.003]}, "summed_bond_order": 0.68, "intrinsic_charge_e": -0.61}], "centre's_charge_e": {"intrinsic": 0.61, "Bader": 0.57}, "dipole_moment_D": 0.3, "highest_filled_level_eV": -5.13, "orbital_gap_eV": 3.56, "zero_point_energy_kJ_per_mol": 341.4, "entropy_at_298_K_J_per_mol_K": 397, "atoms_Å": "Cu 0.000 0.000 0.000; C -2.549 -2.119 0.062; H -2.214 -2.512 1.022; H -2.591 -2.969 -0.632; H -3.576 -1.757 0.207; N -1.642 -1.090 -0.359; C -1.788 -0.427 -1.495; C -2.907 -0.673 -2.461; H -3.473 0.247 -2.620; H -3.587 -1.448 -2.115; H -2.503 -0.969 -3.432; N -0.863 0.491 -1.734; C -0.886 1.290 -2.925; H -0.035 1.970 -2.915; H -0.812 0.694 -3.845; H -1.791 1.908 -3.010"}}, {"species": "Cu2(Me-amd)2", "spin_in_ωB97M-V": "singlet", "spins_relaxed_in_DFT": ["singlet"], "in_PBE0-D3(BJ)": {"ligands": [{"ligand": "Me-amd, bridging", "count": 2, "distances_Å": {"Cu–N": [1.868, 1.869]}, "summed_bond_order": 0.78, "intrinsic_charge_e": -0.52}], "distances_from_the_first_centre_to_the_others_Å": [2.442], "first_centre's_charge_e": {"intrinsic": 0.53, "Bader": 0.53}, "atoms_Å": "Cu 0.000 0.000 0.000; C 1.777 0.279 2.228; H 2.794 -0.130 2.250; H 1.691 1.020 3.031; H 1.103 -0.538 2.479; N 1.407 0.806 0.929; C 2.062 1.840 0.424; C 3.204 2.467 1.173; H 3.454 1.933 2.083; H 2.959 3.498 1.438; H 4.093 2.506 0.542; N 1.729 2.354 -0.753; C 2.480 3.482 -1.261; H 2.460 4.348 -0.588; H 2.044 3.802 -2.206; H 3.532 3.241 -1.458; Cu 0.326 1.653 -1.768; C -1.503 1.425 -3.960; H -2.541 1.776 -3.962; H -0.877 2.288 -4.177; H -1.380 0.725 -4.796; N -1.097 0.863 -2.687; C -1.731 -0.191 -2.196; C -2.864 -0.827 -2.951; H -2.656 -1.884 -3.122; H -3.783 -0.777 -2.362; H -3.049 -0.356 -3.910; N -1.386 -0.715 -1.027; C -2.109 -1.871 -0.540; H -3.181 -1.682 -0.409; H -2.005 -2.746 -1.194; H -1.713 -2.152 0.434"}}, {"species": "Cu", "spin_in_ωB97M-V": "doublet", "spins_relaxed_in_DFT": ["doublet"]}, {"species": "Me-amd", "spin_in_ωB97M-V": "doublet", "in_PBE0-D3(BJ)": {"bond_lengths_Å": {"C–H": [1.09, 1.1], "C–N": [1.32, 1.33, 1.43], "C–C": [1.5]}, "atoms_Å": "C 0.000 0.000 0.000; H -0.305 0.853 -0.605; H 0.643 0.364 0.812; H -0.892 -0.425 0.479; N 0.674 -0.959 -0.820; C 1.104 -2.068 -0.248; C 0.920 -2.362 1.213; H -0.140 -2.379 1.479; H 1.360 -3.327 1.449; H 1.391 -1.594 1.831; N 1.739 -3.004 -0.951; C 1.951 -2.793 -2.351; H 1.500 -3.632 -2.890; H 1.565 -1.849 -2.737; H 3.027 -2.865 -2.543"}}, {"species": "CuH", "spin_in_ωB97M-V": "singlet", "spins_relaxed_in_DFT": ["singlet", "triplet"], "in_PBE0-D3(BJ)": {"ligands": [{"ligand": "H", "count": 1, "distances_Å": {"Cu–H": [1.462]}, "summed_bond_order": 0.94, "intrinsic_charge_e": -0.25}], "centre's_charge_e": {"intrinsic": 0.25, "Bader": 0.21}, "atoms_Å": "Cu 0.000 0.000 0.000; H -0.629 0.053 -1.319"}}, {"species": "CH3NC(CH3)NCH2", "spin_in_ωB97M-V": "singlet", "in_PBE0-D3(BJ)": {"bond_lengths_Å": {"C–H": [1.09, 1.1], "C–N": [1.26, 1.41, 1.45], "C–C": [1.49]}, "atoms_Å": "C 0.000 0.000 0.000; H 0.338 0.836 0.622; H -0.428 0.242 -0.972; N 0.085 -1.205 0.350; C 0.632 -1.557 1.596; C -0.352 -1.574 2.720; H 0.131 -1.961 3.614; H -0.730 -0.567 2.913; H -1.211 -2.197 2.462; N 1.830 -1.924 1.765; C 2.731 -1.918 0.635; H 2.240 -2.145 -0.317; H 3.212 -0.939 0.535; H 3.522 -2.647 0.812"}}], "relaxed_again_in_plane_waves": {"method": "From the same search, relaxed in rev-vdW-DF2 with the spin held, and with vibrations by finite differences. Its entropy is harmonic, at 1 bar, with softer modes raised to 50 cm⁻¹.", "species": [{"species": "Cu(Me-amd)", "in_rev-vdW-DF2": {"spin": "singlet", "entropy_at_298_K_J_per_mol_K": 414, "wavenumbers_cm⁻¹_(imaginary_as_negative)": "49 69 86 125 141 159 172 230 312 337 547 551 558 779 943 1003 1040 1060 1092 1110 1126 1190 1342 1378 1393 1419 1425 1435 1444 1445 1452 1465 1505 2856 2866 2888 2901 2949 3000 3015 3016 3054"}}, {"species": "Cu2(Me-amd)2", "in_rev-vdW-DF2": {"spin": "singlet", "entropy_at_298_K_J_per_mol_K": 590, "wavenumbers_cm⁻¹_(imaginary_as_negative)": "12 17 25 54 89 107 126 137 143 145 160 172 184 210 235 254 255 264 272 293 296 314 368 394 396 433 534 541 558 568 643 662 833 833 980 983 1004 1004 1030 1034 1071 1072 1088 1088 1113 1115 1146 1146 1166 1173 1347 1347 1376 1382 1389 1391 1414 1415 1425 1426 1436 1439 1447 1447 1450 1451 1460 1460 1462 1463 1508 1544 2880 2880 2885 2886 2919 2919 2929 2929 2955 2955 3001 3002 3021 3021 3026 3026 3080 3081"}}]}, "notes_on_the_results": {"doubts": ["The splitting of Cu2(Me-amd)2 isn't counted as decomposition. In ωB97M-V, under 0.1% of the formula units in 10 Pa are single Cu(Me-amd) at 100 °C, and under 0.1% at 400 °C. The total lacks their reactions with each other, and the oligomers' own channels.", "ωB97M-V's energy to split Cu2(Me-amd)2 is 43 kJ/mol below CCSD(T)'s 452 (both electronic), so the main value is unsure.", "The DFT code warned of Cu in CCSD(T) (reference not lowest), so that method's value is less sure.", "The DFT code warned of Me-amd in CCSD(T) (reference not lowest), so that method's value is less sure."]}, "run_times": ["search over shapes, conformers and spins, with the learned potential OrbMol-v2, 4 runs (2 to 16 atoms): 10 to 89 s each on 4 vCPUs (AMD EPYC, Intel Xeon).", "rev-vdW-DF2 relaxations and vibrations in plane waves, in the DFT code (16 atoms): 1,483 s on 8 vCPUs (AMD EPYC).", "single points in four functionals in plane waves, in the DFT code, 7 runs (1 to 16 atoms): 49 to 383 s each on 8 vCPUs (AMD EPYC).", "search over shapes, conformers and spins, with the learned potential OrbMol-v2 (32 atoms): 393 s on 16 vCPUs (AMD EPYC).", "rev-vdW-DF2 relaxations and vibrations in plane waves, in the DFT code (32 atoms): 2,021 s on 16 vCPUs (AMD EPYC).", "single points in four functionals in plane waves, in the DFT code, 2 runs (32 atoms): 117 to 128 s each on 16 vCPUs (AMD EPYC).", "PBE0-D3(BJ) relaxations and vibrations, in the DFT code (16 atoms): 131 s on 8 vCPUs (AMD EPYC).", "single points in four functionals, with PBE0's charges and bond orders, in the DFT code, 2 runs (16 atoms): 83 to 285 s each on 8 vCPUs (AMD EPYC).", "survey of the ways to fall apart, with the learned potential OrbMol-v2 (16 atoms): 30 s on 4 vCPUs (AMD EPYC).", "CCSD(T) in a triple-zeta basis, and MP2 in a quadruple-zeta one, in the DFT code, 5 runs (14 to 16 atoms): 31 to 673 s each on 16 vCPUs (AMD EPYC, Intel Xeon).", "PBE0-D3(BJ) relaxations and vibrations, in the DFT code (32 atoms): 36 s on one H200.", "single points in four functionals, with PBE0's charges and bond orders, in the DFT code (32 atoms): 276 s on 16 vCPUs (AMD EPYC).", "CCSD(T) in a triple-zeta basis, and MP2 in a quadruple-zeta one, in the DFT code (32 atoms): 108 s on one H200.", "PBE0-D3(BJ) relaxations and vibrations, in the DFT code, 4 runs (1 to 15 atoms): 13 to 70 s each on 4 vCPUs (AMD EPYC).", "single points in four functionals, with PBE0's charges and bond orders, in the DFT code, 4 runs (1 to 15 atoms): 22 to 64 s each on 4 vCPUs (AMD EPYC).", "CCSD(T) in a triple-zeta basis, and MP2 in a quadruple-zeta one, in the DFT code, 3 runs (1 to 2 atoms): 6 to 20 s each on 4 vCPUs (AMD EPYC, Intel Xeon).", "search for a saddle point, with the learned potential OrbMol-v2, 2 runs (16 atoms): 119 to 152 s each on 4 vCPUs (AMD EPYC).", "PBE0-D3(BJ) saddle search and vibrations, in the DFT code (16 atoms): 103 s on 8 vCPUs (AMD EPYC)."]}